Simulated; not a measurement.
{"material": "RhAs on Si(111)", "family": "metallic compounds on silicon and germanium", "design": {"semiconductor": "Si", "face": "(111)", "contact": "RhAs"}, "name": "RhAs on Si(111)", "semiconductor": "Si", "semiconductor_face": "(111)", "contact": "RhAs", "contact_structure": "relaxed from COD 9017395", "contact_space_group": "Pnma", "spin": "none, so any magnetic order is left out", "terminating_element": null, "segregated_element": null, "method": "Periodic cells of alternating semiconductor and contact, each with two interfaces and its own orientation of the contact, which takes the strain. The learned potential PET-MAD chose each cell's endings and arrangement. Our DFT code then relaxed all but the semiconductor's middle in r²SCAN (PAW, 480 eV). A barrier joins r²SCAN's Fermi level to the bulk's HSE06 band edges through the electrostatic potential in that middle, with spin–orbit coupling in the valence edge. It and the interface energy are means of the cell's two interfaces. The interface energy is against the bulk semiconductor and the strained contact, whose strain energy is the learned potential's, at the chemical potentials given, which are in the middle of any range that is left free, and against the pure element for any added atoms. That with no reservoir has each cell at the potentials that favour it least, of those that the two crystals allow. A relaxation has settled once its forces are under 0.12 eV/Å and the next step promises under 0.03 eV, or once they are under 0.35 eV/Å and two steps have gained under 0.03 eV.", "check_against_measurements": {"summary": "This method failed its comparison with measurements on such contacts. Against published barriers of 12 compound contacts on Si and Ge, half of them sputtered nitrides and most with one reading, it was 0.30 eV off (root mean square). The difference between two contacts was 0.36 eV off, which is worse than the 0.26 eV of predicting none, and had the right sign in only 7 of 18 pairs that differ by 0.2 eV or more. Three of the nitrides, including the worst miss, had an amorphous layer at the interface, which the calculation lacks, but it fails without them too. SiGe and interface energies are unchecked. So these values are this method's, and aren't known to be a real contact's.", "properties": {}}, "notes": ["arsenic's chemical potential is against its layers as r²SCAN relaxed them, which lie much further apart than in grey arsenic", "every interface is clean and at 0 K; the search lets the outer 3 to 4 Å of each crystal mix, which for a reactive metal can take up most or all of the contact, as that may be only 11 Å thick", "the search is short and can miss the lowest arrangement, and the barriers have no image lowering or band bending", "the k-mesh is shifted to leave out the zone's centre, so states at a band's very edge aren't sampled; a negative barrier means that the Fermi level lies in the band, and its size is rough", "VASP supplied the band edges' small steps from the k-mesh to the true extrema, and the spin–orbit shift"], "caution": "Some of these results are doubtful; see the notes after them.", "electron_barrier_eV": 0.57, "hole_barrier_eV": 0.55, "hse06_band_gap_eV": 1.12, "interface_energy_J_per_m2": 0.12, "interface_energy_with_no_reservoir_J_per_m2": 0.61, "values_are": "means over the cells", "cells_without_a_result": 0, "barrier_standard_error_eV": 0.07, "barrier_standard_error_is": "from the 0.14 eV by which such a contact's cells usually scatter", "chemical_potentials_against_the_elements_eV": {"Si": 0.0, "Rh": -0.52, "As": -0.52}, "cells": [{"contact_face": "(011)", "contact_strains_percent": [1.7, -5.9], "area_angstrom2": 76.9, "formula": "As32Rh44Si84", "electron_barrier_eV": 0.46, "hole_barrier_eV": 0.66, "interface_energy_J_per_m2": -0.09, "rough_electron_barriers_at_the_semiconductors_upper_and_lower_faces_from_the_field_in_its_middle_eV": [0.35, 0.57], "depth_of_the_deepest_atom_whose_bonding_differs_from_the_bulks_angstrom": 4.0, "k_mesh": [4, 2, 1], "largest_force_eV_per_angstrom": 0.081, "relaxation_settled": true, "thickest_mixed_layer_angstrom": 1.1, "contact_atoms": 76, "contact_atoms_over_3.6_angstrom_from_the_semiconductors": 42, "structure_from_the_learned_potential": {"lattice_angstrom": [[0.0, 6.662, 0.0], [-11.539, 0.0, 0.0], [-2.858, -0.011, 36.26]], "species": ["Rh", "Rh", "Rh", "Rh", "As", "As", "As", "As", "As", "As", "As", "As", "Rh", "Rh", "Rh", "Rh", "Rh", "Rh", "Rh", "Rh", "Si", "Si", "Si", "Si", "Si", "Si", "Rh", "Rh", "Si", "Si", "Si", "Si", "Si", "Si", "Si", "Si", "Si", "Si", "Si", "Si", "Si", "Si", "Si", "Si", "Si", "Si", "Si", "Si", "Si", "Si", "Si", "Si", "Si", "Si", "Si", "Si", "Si", "Si", "Si", "Si", "Si", "Si", "Si", "Si", "Si", "Si", "Si", "Si", "Si", "Si", "Si", "Si", "Si", "Si", "Si", "Si", "Si", "Si", "Si", "Si", "Si", "Si", "Si", "Si", "Si", "Si", "Si", "Si", "Si", "Si", "Si", "Si", "Si", "Si", "Si", "Si", "Si", "Si", "Si", "Si", "Rh", "Rh", "Rh", "Rh", "Si", "Si", "Si", "Si", "Si", "Si", "Rh", "Rh", "Rh", "Rh", "Rh", "Rh", "As", "As", "As", "As", "As", "As", "As", "As", "Rh", "Rh", "Rh", "Rh", "Rh", "Rh", "Rh", "Rh", "As", "As", "As", "As", "As", "As", "As", "As", "Rh", "Rh", "Rh", "Rh", "Rh", "Rh", "Rh", "Rh", "As", "As", "As", "As", "As", "As", "As", "As", "Rh", "Rh", "Rh", "Rh"], "cartesian_positions_angstrom": [[-1.405, 3.281, -14.86], [-4.35, -0.044, -14.861], [-10.117, 6.58, -14.797], [-7.175, 3.249, -14.803], [-3.131, 1.875, -13.871], [-8.986, 1.886, -13.835], [-2.623, 5.208, -13.886], [-8.312, 5.213, -13.837], [-0.27, 0.17, -13.038], [-5.478, 3.51, -13.039], [-5.683, 0.02, -12.553], [-0.055, 3.36, -12.553], [-10.009, 5.336, -12.01], [-7.264, 1.991, -12.034], [-4.082, 2.036, -11.627], [-1.69, 5.368, -11.641], [-7.208, 4.82, -11.614], [-10.077, 1.502, -11.601], [-4.456, 4.779, -11.234], [-1.311, 1.453, -11.262], [-8.226, 0.146, -10.787], [-9.063, 3.483, -10.779], [-2.469, 3.443, -10.61], [-3.29, 0.108, -10.61], [-5.9, 3.05, -10.331], [-11.418, 6.384, -10.339], [-5.843, 0.506, -10.017], [-11.469, 3.839, -10.022], [-7.72, 0.034, -8.376], [-9.581, 3.366, -8.379], [-1.891, 3.348, -8.297], [-3.866, 0.017, -8.297], [-5.792, 3.422, -8.066], [-11.506, 0.091, -8.073], [-5.796, 1.16, -7.497], [-11.504, 4.494, -7.497], [-1.954, 1.162, -7.451], [-7.747, 4.533, -7.455], [-3.802, 4.494, -7.45], [-9.552, 1.203, -7.457], [-5.77, 1.11, -5.104], [-7.693, 4.442, -5.104], [-1.923, 1.11, -5.104], [-3.846, 4.442, -5.104], [-9.616, 1.11, -5.104], [0.0, 4.442, -5.104], [-3.846, 2.221, -4.318], [-5.77, 5.552, -4.318], [0.0, 2.221, -4.318], [-1.923, 5.552, -4.318], [-7.693, 2.221, -4.318], [-9.616, 5.552, -4.318], [-3.846, 2.221, -1.963], [-5.77, 5.552, -1.963], [0.0, 2.221, -1.963], [-1.923, 5.552, -1.963], [-7.693, 2.221, -1.963], [-9.616, 5.552, -1.963], [-1.923, 3.331, -1.178], [-3.846, 6.662, -1.178], [-9.616, 3.331, -1.178], [0.0, 6.662, -1.178], [-5.77, 3.331, -1.178], [-7.693, 6.662, -1.178], [-1.923, 3.331, 1.178], [-3.846, 6.662, 1.178], [-9.616, 3.331, 1.178], [0.0, 6.662, 1.178], [-5.77, 3.331, 1.178], [-7.693, 6.662, 1.178], [0.0, 4.442, 1.963], [-1.923, 1.11, 1.963], [-7.693, 4.442, 1.963], [-9.616, 1.11, 1.963], [-3.846, 4.442, 1.963], [-5.77, 1.11, 1.963], [0.0, 4.442, 4.318], [-1.923, 1.11, 4.318], [-7.693, 4.442, 4.318], [-9.616, 1.11, 4.318], [-3.846, 4.442, 4.318], [-5.77, 1.11, 4.318], [-9.616, 5.552, 5.104], [0.0, 2.221, 5.104], [-5.77, 5.552, 5.104], [-7.693, 2.221, 5.104], [-1.923, 5.552, 5.104], [-3.846, 2.221, 5.104], [-9.582, 5.53, 7.406], [-7.781, 2.196, 7.435], [-1.992, 5.457, 7.459], [-3.799, 2.127, 7.455], [-0.065, 2.182, 7.523], [-5.748, 5.512, 7.533], [-0.037, 6.561, 8.085], [-5.757, 3.224, 8.084], [-9.686, 3.342, 8.286], [-7.672, 6.661, 8.316], [-1.976, 3.303, 8.387], [-3.816, 6.634, 8.385], [-9.779, 5.537, 9.787], [-7.408, 2.186, 9.825], [-0.028, 2.951, 10.129], [-5.654, 6.27, 10.144], [-0.082, 0.418, 10.359], [-5.606, 3.754, 10.361], [-3.244, -0.068, 10.782], [-2.464, 3.267, 10.779], [-9.303, 3.377, 10.753], [-7.917, 0.051, 10.791], [-9.68, 1.235, 11.515], [-7.558, 4.562, 11.518], [-1.32, 5.263, 11.588], [-4.386, 1.934, 11.594], [-1.57, 1.377, 11.988], [-4.13, 4.705, 12.008], [-5.527, 0.001, 12.731], [-0.168, 3.33, 12.715], [-5.996, 3.235, 12.923], [-11.252, 6.566, 12.921], [-8.373, 4.899, 13.792], [-2.481, 4.933, 13.839], [-8.876, 1.568, 13.796], [-3.212, 1.609, 13.837], [-1.396, 0.254, 14.773], [-4.305, 3.586, 14.776], [-7.126, 0.166, 14.769], [-10.116, 3.497, 14.774], [-10.02, 6.324, 15.099], [-4.237, 6.387, 15.146], [-7.225, 2.992, 15.094], [-1.463, 3.057, 15.157], [-11.191, 1.645, 16.034], [-5.427, 1.652, 16.044], [-0.28, 4.984, 16.056], [-6.052, 4.977, 16.025], [-8.316, 0.029, 16.967], [-2.553, 0.033, 16.997], [-8.933, 3.362, 16.971], [-3.146, 3.364, 16.998], [-10.087, 5.317, 17.908], [-4.322, 5.305, 17.908], [-1.377, 1.979, 17.921], [-7.16, 1.976, 17.895], [-10.031, 1.496, 18.305], [-4.272, 1.485, 18.282], [-7.207, 4.818, 18.278], [-1.434, 4.828, 18.312], [-11.211, 3.434, 19.234], [-5.432, 3.432, 19.21], [-0.252, 0.104, 19.241], [-6.053, 0.101, 19.204], [-8.326, 1.79, 20.179], [-2.527, 1.83, 20.169], [-8.946, 5.164, 20.164], [-3.15, 5.12, 20.185], [-10.163, 0.418, 21.097], [-4.32, 0.449, 21.048], [-1.308, 3.747, 21.093], [-7.154, 3.782, 21.051]]}, "structure_relaxed_in_r2scan": {"lattice_angstrom": [[0.0, 6.662, 0.0], [-11.539, 0.0, 0.0], [-2.848, 0.478, 36.369]], "species": ["Rh", "Rh", "Rh", "Rh", "As", "As", "As", "As", "As", "As", "As", "As", "Rh", "Rh", "Rh", "Rh", "Rh", "Rh", "Rh", "Rh", "Si", "Si", "Si", "Si", "Si", "Si", "Rh", "Rh", "Si", "Si", "Si", "Si", "Si", "Si", "Si", "Si", "Si", "Si", "Si", "Si", "Si", "Si", "Si", "Si", "Si", "Si", "Si", "Si", "Si", "Si", "Si", "Si", "Si", "Si", "Si", "Si", "Si", "Si", "Si", "Si", "Si", "Si", "Si", "Si", "Si", "Si", "Si", "Si", "Si", "Si", "Si", "Si", "Si", "Si", "Si", "Si", "Si", "Si", "Si", "Si", "Si", "Si", "Si", "Si", "Si", "Si", "Si", "Si", "Si", "Si", "Si", "Si", "Si", "Si", "Si", "Si", "Si", "Si", "Si", "Si", "Rh", "Rh", "Rh", "Rh", "Si", "Si", "Si", "Si", "Si", "Si", "Rh", "Rh", "Rh", "Rh", "Rh", "Rh", "As", "As", "As", "As", "As", "As", "As", "As", "Rh", "Rh", "Rh", "Rh", "Rh", "Rh", "Rh", "Rh", "As", "As", "As", "As", "As", "As", "As", "As", "Rh", "Rh", "Rh", "Rh", "Rh", "Rh", "Rh", "Rh", "As", "As", "As", "As", "As", "As", "As", "As", "Rh", "Rh", "Rh", "Rh"], "cartesian_positions_angstrom": [[-1.436, 2.839, -14.815], [-4.35, -0.484, -14.816], [-10.057, 6.126, -14.928], [-7.257, 2.801, -14.926], [-3.142, 1.454, -13.763], [-8.965, 1.417, -13.957], [-2.638, 4.784, -13.769], [-8.346, 4.752, -13.958], [-0.322, -0.365, -13.179], [-5.454, 2.967, -13.178], [-6.219, -0.261, -13.002], [0.441, 3.067, -12.997], [-10.106, 5.077, -12.122], [-7.208, 1.748, -12.119], [-3.847, 2.177, -11.411], [-1.928, 5.501, -11.415], [-7.389, 4.552, -11.693], [-9.922, 1.221, -11.689], [-4.589, 4.917, -12.141], [-1.184, 1.58, -12.134], [-8.103, -0.049, -10.756], [-9.207, 3.284, -10.756], [-1.935, 3.31, -10.679], [-3.836, -0.018, -10.682], [-5.711, 3.389, -10.512], [-11.599, 6.712, -10.516], [-5.781, 1.099, -9.706], [-11.532, 4.426, -9.708], [-7.74, 0.017, -8.36], [-9.568, 3.347, -8.36], [-1.902, 3.385, -8.27], [-3.866, 0.053, -8.273], [-5.772, 3.376, -8.163], [-11.536, 0.045, -8.166], [-5.815, 1.148, -7.399], [-11.492, 4.479, -7.399], [-1.946, 1.166, -7.48], [-7.709, 4.497, -7.48], [-3.823, 4.498, -7.48], [-9.6, 1.166, -7.48], [-5.77, 1.11, -5.104], [-7.693, 4.442, -5.104], [-1.923, 1.11, -5.104], [-3.846, 4.442, -5.104], [-9.616, 1.11, -5.104], [0.0, 4.442, -5.104], [-3.846, 2.221, -4.318], [-5.77, 5.552, -4.318], [0.0, 2.221, -4.318], [-1.923, 5.552, -4.318], [-7.693, 2.221, -4.318], [-9.616, 5.552, -4.318], [-3.846, 2.221, -1.963], [-5.77, 5.552, -1.963], [0.0, 2.221, -1.963], [-1.923, 5.552, -1.963], [-7.693, 2.221, -1.963], [-9.616, 5.552, -1.963], [-1.923, 3.331, -1.178], [-3.846, 6.662, -1.178], [-9.616, 3.331, -1.178], [0.0, 6.662, -1.178], [-5.77, 3.331, -1.178], [-7.693, 6.662, -1.178], [-1.923, 3.331, 1.178], [-3.846, 6.662, 1.178], [-9.616, 3.331, 1.178], [0.0, 6.662, 1.178], [-5.77, 3.331, 1.178], [-7.693, 6.662, 1.178], [0.0, 4.442, 1.963], [-1.923, 1.11, 1.963], [-7.693, 4.442, 1.963], [-9.616, 1.11, 1.963], [-3.846, 4.442, 1.963], [-5.77, 1.11, 1.963], [0.0, 4.442, 4.318], [-1.923, 1.11, 4.318], [-7.693, 4.442, 4.318], [-9.616, 1.11, 4.318], [-3.846, 4.442, 4.318], [-5.77, 1.11, 4.318], [-9.616, 5.552, 5.104], [0.0, 2.221, 5.104], [-5.77, 5.552, 5.104], [-7.693, 2.221, 5.104], [-1.923, 5.552, 5.104], [-3.846, 2.221, 5.104], [-9.568, 5.474, 7.397], [-7.747, 2.142, 7.4], [-1.977, 5.434, 7.467], [-3.791, 2.103, 7.466], [-0.028, 2.151, 7.517], [-5.743, 5.483, 7.52], [-0.021, 6.536, 8.073], [-5.747, 3.205, 8.072], [-9.657, 3.285, 8.313], [-7.653, 6.614, 8.317], [-1.946, 3.275, 8.383], [-3.82, 6.607, 8.387], [-9.716, 5.54, 9.731], [-7.562, 2.202, 9.731], [-0.05, 2.931, 10.166], [-5.678, 6.266, 10.181], [-0.1, 0.394, 10.36], [-5.635, 3.722, 10.358], [-3.27, -0.016, 10.786], [-2.455, 3.32, 10.784], [-9.389, 3.387, 10.82], [-7.885, 0.057, 10.824], [-9.673, 1.202, 11.498], [-7.602, 4.532, 11.489], [-1.409, 5.351, 11.603], [-4.31, 2.017, 11.599], [-1.538, 1.441, 12.082], [-4.181, 4.763, 12.078], [-5.485, 0.089, 12.757], [-0.231, 3.426, 12.758], [-5.993, 3.295, 12.925], [-11.271, 6.626, 12.937], [-8.359, 4.952, 13.788], [-2.482, 4.988, 13.865], [-8.896, 1.618, 13.793], [-3.24, 1.656, 13.864], [-1.424, 0.308, 14.837], [-4.298, 3.634, 14.828], [-7.15, 0.215, 14.767], [-10.095, 3.553, 14.78], [-10.018, 6.377, 15.103], [-4.255, 6.434, 15.171], [-7.236, 3.048, 15.099], [-1.456, 3.096, 15.162], [-11.174, 1.686, 16.026], [-5.433, 1.701, 16.064], [-0.285, 5.032, 16.058], [-6.074, 5.014, 16.031], [-8.292, 0.054, 16.975], [-2.566, 0.068, 17.027], [-8.936, 3.392, 16.98], [-3.164, 3.391, 17.017], [-10.066, 5.346, 17.889], [-4.311, 5.324, 17.913], [-1.402, 2.006, 17.911], [-7.178, 2.003, 17.89], [-10.054, 1.512, 18.284], [-4.311, 1.513, 18.319], [-7.163, 4.849, 18.301], [-1.43, 4.84, 18.305], [-11.186, 3.463, 19.208], [-5.412, 3.462, 19.278], [-0.278, 0.13, 19.205], [-6.078, 0.133, 19.28], [-8.279, 1.829, 20.158], [-2.55, 1.826, 20.154], [-8.919, 5.166, 20.141], [-3.206, 5.153, 20.169], [-10.054, 0.437, 21.034], [-4.302, 0.462, 21.02], [-1.421, 3.764, 21.039], [-7.181, 3.796, 21.017]]}}, {"contact_face": "(111)", "contact_strains_percent": [0.8, -2.9], "area_angstrom2": 89.7, "formula": "As32Rh39Si110", "electron_barrier_eV": 0.58, "hole_barrier_eV": 0.54, "interface_energy_J_per_m2": 0.29, "depth_of_the_deepest_atom_whose_bonding_differs_from_the_bulks_angstrom": 3.9, "k_mesh": [4, 2, 1], "largest_force_eV_per_angstrom": 0.159, "relaxation_settled": true, "thickest_mixed_layer_angstrom": 1.5, "contact_atoms": 71, "contact_atoms_over_3.6_angstrom_from_the_semiconductors": 38, "structure_from_the_learned_potential": {"lattice_angstrom": [[0.0, 6.662, 0.0], [-13.463, -3.331, 0.0], [0.931, 2.592, 36.324]], "species": ["Rh", "Rh", "Rh", "Rh", "As", "As", "Rh", "As", "Rh", "As", "Rh", "As", "As", "Rh", "As", "As", "Rh", "Rh", "Rh", "Rh", "Si", "Si", "Si", "Si", "Si", "Si", "Si", "Si", "Si", "Si", "Si", "Si", "Si", "Rh", "Si", "Si", "Si", "Si", "Si", "Si", "Si", "Si", "Si", "Si", "Si", "Si", "Si", "Si", "Si", "Si", "Si", "Si", "Si", "Si", "Si", "Si", "Si", "Si", "Si", "Si", "Si", "Si", "Si", "Si", "Si", "Si", "Si", "Si", "Si", "Si", "Si", "Si", "Si", "Si", "Si", "Si", "Si", "Si", "Si", "Si", "Si", "Si", "Si", "Si", "Si", "Si", "Si", "Si", "Si", "Si", "Si", "Si", "Si", "Si", "Si", "Si", "Si", "Si", "Si", "Si", "Si", "Si", "Si", "Si", "Si", "Si", "Si", "Si", "Si", "Si", "Si", "Si", "Si", "Si", "Si", "Si", "Si", "Si", "Si", "Si", "Si", "Si", "Si", "Si", "Si", "Rh", "Si", "Si", "Si", "Rh", "Si", "Rh", "Si", "Rh", "Rh", "Si", "Rh", "As", "As", "As", "Rh", "Rh", "As", "As", "As", "As", "Rh", "Rh", "As", "Rh", "Rh", "Rh", "Rh", "As", "As", "Rh", "Rh", "As", "As", "As", "As", "Rh", "Rh", "As", "As", "Rh", "Rh", "Rh", "Rh", "As", "As", "Rh", "Rh", "As", "As", "As", "As", "Rh", "Rh", "As", "As"], "cartesian_positions_angstrom": [[-5.145, 1.743, -15.5], [-11.852, -0.086, -15.375], [-7.977, 0.746, -15.337], [-1.226, 2.468, -15.276], [-7.644, -1.638, -14.534], [-0.75, 0.159, -14.356], [-9.169, 3.183, -14.303], [-4.404, -0.252, -14.055], [-2.33, 4.897, -13.998], [-3.357, 2.655, -13.887], [-11.932, 2.419, -13.849], [-10.042, 0.87, -13.848], [-10.976, -1.962, -13.834], [-5.336, 4.114, -13.756], [-6.895, 2.14, -13.693], [-0.055, 3.749, -13.537], [-6.747, -0.222, -12.85], [-2.671, 0.671, -12.64], [-9.576, -0.669, -11.887], [-7.669, 3.618, -11.812], [-1.794, 5.313, -11.613], [-11.58, 2.396, -11.493], [-5.458, 4.981, -11.469], [-13.434, -0.906, -11.387], [-7.937, 1.278, -11.417], [-3.816, 2.089, -11.179], [-0.05, 0.086, -10.735], [-9.771, 3.773, -10.726], [-11.429, 0.151, -10.667], [-3.695, -0.325, -10.64], [-1.928, 3.297, -10.452], [-7.822, -1.043, -10.465], [-5.88, 2.898, -10.404], [-6.028, 0.439, -10.133], [-0.028, 0.052, -8.33], [-9.649, 3.401, -8.341], [-3.814, -0.025, -8.29], [-11.514, 0.036, -8.302], [-7.682, -0.046, -8.242], [-1.897, 3.374, -8.145], [-5.769, 3.329, -8.123], [-9.605, 1.158, -7.522], [-5.741, 1.086, -7.477], [-11.56, -2.183, -7.484], [-13.417, 1.167, -7.471], [-1.922, 1.132, -7.458], [-7.727, 4.417, -7.434], [-3.842, 4.455, -7.429], [-7.693, 4.442, -5.104], [-3.846, 4.442, -5.104], [-5.77, 1.11, -5.104], [0.0, 4.442, -5.104], [-1.923, 1.11, -5.104], [-9.616, 1.11, -5.104], [-11.539, -2.221, -5.104], [-5.77, -1.11, -4.318], [-1.923, 5.552, -4.318], [-3.846, 2.221, -4.318], [-11.539, 2.221, -4.318], [0.0, 2.221, -4.318], [-7.693, 2.221, -4.318], [-9.616, -1.11, -4.318], [-5.77, -1.11, -1.963], [-1.923, 5.552, -1.963], [-3.846, 2.221, -1.963], [-11.539, 2.221, -1.963], [0.0, 2.221, -1.963], [-7.693, 2.221, -1.963], [-9.616, -1.11, -1.963], [-3.846, 0.0, -1.178], [0.0, 6.662, -1.178], [-1.923, 3.331, -1.178], [-9.616, 3.331, -1.178], [-11.539, 0.0, -1.178], [-5.77, 3.331, -1.178], [-7.693, 0.0, -1.178], [-3.846, 0.0, 1.178], [0.0, 6.662, 1.178], [-1.923, 3.331, 1.178], [-9.616, 3.331, 1.178], [-11.539, 0.0, 1.178], [-5.77, 3.331, 1.178], [-7.693, 0.0, 1.178], [-1.923, 1.11, 1.963], [-11.539, -2.221, 1.963], [0.0, 4.442, 1.963], [-7.693, 4.442, 1.963], [-9.616, 1.11, 1.963], [-3.846, 4.442, 1.963], [-5.77, 1.11, 1.963], [-1.923, 1.11, 4.318], [-11.539, -2.221, 4.318], [0.0, 4.442, 4.318], [-7.693, 4.442, 4.318], [-9.616, 1.11, 4.318], [-3.846, 4.442, 4.318], [-5.77, 1.11, 4.318], [0.0, 2.221, 5.104], [-9.616, -1.11, 5.104], [-11.539, 2.221, 5.104], [-5.77, -1.11, 5.104], [-7.693, 2.221, 5.104], [-1.923, 5.552, 5.104], [-3.846, 2.221, 5.104], [-7.695, 2.179, 7.423], [-5.852, -1.076, 7.432], [-1.886, 5.541, 7.444], [-3.851, 2.258, 7.448], [-13.474, -1.102, 7.502], [-11.511, 2.175, 7.511], [-9.657, -1.119, 7.508], [-3.858, -0.012, 8.041], [-5.809, 3.359, 8.136], [-9.55, 3.289, 8.274], [-13.425, 3.327, 8.276], [-1.951, 3.345, 8.303], [-7.766, 0.013, 8.341], [-11.579, -0.026, 8.407], [-3.854, -0.112, 10.31], [-5.882, 3.534, 10.437], [-9.094, 2.942, 10.581], [-13.298, -3.224, 10.634], [-1.995, 3.591, 10.682], [-8.028, 0.148, 10.738], [-11.688, -0.111, 10.837], [-9.719, -1.471, 11.339], [-2.103, 0.786, 11.498], [-4.89, 1.623, 11.532], [-3.992, 4.38, 11.568], [-5.869, -0.662, 11.624], [-11.208, 3.318, 11.649], [-0.336, 2.286, 11.681], [-0.229, 4.736, 11.815], [-7.219, 2.066, 11.902], [-10.007, 1.233, 11.959], [-7.586, 4.436, 11.98], [-3.076, 2.469, 12.873], [-2.512, -0.157, 13.656], [-9.454, -1.704, 13.752], [-12.95, -2.096, 13.822], [-4.302, 4.849, 13.896], [-11.014, 3.042, 13.998], [-6.215, -0.372, 14.009], [-11.755, 0.726, 14.045], [-8.701, 1.851, 14.08], [-5.181, 2.442, 14.149], [-0.239, 5.467, 14.147], [-7.152, 3.832, 14.264], [-1.844, 3.714, 14.56], [-1.493, 1.327, 15.304], [-8.256, -0.293, 15.358], [-11.101, -1.148, 15.545], [-4.364, 0.527, 15.57], [-10.691, 3.075, 16.449], [-3.971, 4.767, 16.401], [-12.307, 1.242, 16.666], [-5.571, 2.916, 16.689], [-0.748, 6.086, 16.757], [-7.515, 4.414, 16.734], [-13.172, -1.146, 16.909], [-6.46, 0.559, 16.894], [-1.64, 3.703, 17.013], [-8.389, 2.119, 16.987], [-3.238, 1.868, 17.243], [-9.976, 0.227, 17.204], [-2.867, -0.492, 18.037], [-9.642, -2.176, 18.083], [-12.407, -3.092, 18.377], [-5.672, -1.38, 18.328], [-12.034, 1.194, 19.202], [-5.294, 2.894, 19.168], [-0.189, 2.686, 19.419], [-6.905, 1.039, 19.315], [-2.103, 4.226, 19.498], [-8.875, 2.524, 19.464], [-1.053, 0.363, 19.72], [-7.804, -1.346, 19.631], [-2.983, 1.855, 19.795], [-9.711, 0.184, 19.692], [-4.58, 0.008, 19.971], [-11.304, -1.699, 19.991]]}, "structure_relaxed_in_r2scan": {"lattice_angstrom": [[0.0, 6.662, 0.0], [-13.463, -3.331, 0.0], [0.991, 2.585, 36.332]], "species": ["Rh", "Rh", "Rh", "Rh", "As", "As", "Rh", "As", "Rh", "As", "Rh", "As", "As", "Rh", "As", "As", "Rh", "Rh", "Rh", "Rh", "Si", "Si", "Si", "Si", "Si", "Si", "Si", "Si", "Si", "Si", "Si", "Si", "Si", "Rh", "Si", "Si", "Si", "Si", "Si", "Si", "Si", "Si", "Si", "Si", "Si", "Si", "Si", "Si", "Si", "Si", "Si", "Si", "Si", "Si", "Si", "Si", "Si", "Si", "Si", "Si", "Si", "Si", "Si", "Si", "Si", "Si", "Si", "Si", "Si", "Si", "Si", "Si", "Si", "Si", "Si", "Si", "Si", "Si", "Si", "Si", "Si", "Si", "Si", "Si", "Si", "Si", "Si", "Si", "Si", "Si", "Si", "Si", "Si", "Si", "Si", "Si", "Si", "Si", "Si", "Si", "Si", "Si", "Si", "Si", "Si", "Si", "Si", "Si", "Si", "Si", "Si", "Si", "Si", "Si", "Si", "Si", "Si", "Si", "Si", "Si", "Si", "Si", "Si", "Si", "Si", "Rh", "Si", "Si", "Si", "Rh", "Si", "Rh", "Si", "Rh", "Rh", "Si", "Rh", "As", "As", "As", "Rh", "Rh", "As", "As", "As", "As", "Rh", "Rh", "As", "Rh", "Rh", "Rh", "Rh", "As", "As", "Rh", "Rh", "As", "As", "As", "As", "Rh", "Rh", "As", "As", "Rh", "Rh", "Rh", "Rh", "As", "As", "Rh", "Rh", "As", "As", "As", "As", "Rh", "Rh", "As", "As"], "cartesian_positions_angstrom": [[-5.18, 1.771, -15.589], [-11.901, -0.11, -15.411], [-8.015, 0.766, -15.371], [-1.231, 2.476, -15.301], [-7.673, -1.655, -14.558], [-0.798, 0.18, -14.344], [-9.24, 3.218, -14.35], [-4.449, -0.216, -14.033], [-2.423, 4.95, -14.06], [-3.383, 2.669, -13.904], [-11.955, 2.4, -13.84], [-10.08, 0.873, -13.872], [-11.048, -1.936, -13.816], [-5.358, 4.105, -13.759], [-6.939, 2.119, -13.696], [-0.11, 3.746, -13.524], [-6.806, -0.243, -12.88], [-2.747, 0.719, -12.573], [-9.646, -0.664, -11.938], [-7.682, 3.64, -11.836], [-1.872, 5.351, -11.636], [-11.6, 2.394, -11.484], [-5.5, 4.998, -11.478], [-13.456, -0.904, -11.373], [-8.024, 1.293, -11.462], [-3.873, 2.087, -11.076], [-0.086, 0.091, -10.761], [-9.787, 3.783, -10.731], [-11.448, 0.15, -10.664], [-3.766, -0.278, -10.566], [-1.954, 3.331, -10.458], [-7.88, -1.008, -10.512], [-5.95, 2.938, -10.38], [-6.14, 0.516, -10.172], [-0.008, 0.054, -8.345], [-9.638, 3.396, -8.356], [-3.775, -0.015, -8.228], [-11.498, 0.039, -8.302], [-7.662, -0.04, -8.265], [-1.885, 3.381, -8.146], [-5.77, 3.335, -8.109], [-9.588, 1.152, -7.523], [-5.725, 1.083, -7.467], [-11.545, -2.188, -7.491], [-13.404, 1.171, -7.478], [-1.878, 1.138, -7.452], [-7.727, 4.43, -7.433], [-3.827, 4.453, -7.419], [-7.693, 4.442, -5.104], [-3.846, 4.442, -5.104], [-5.77, 1.11, -5.104], [0.0, 4.442, -5.104], [-1.923, 1.11, -5.104], [-9.616, 1.11, -5.104], [-11.539, -2.221, -5.104], [-5.77, -1.11, -4.318], [-1.923, 5.552, -4.318], [-3.846, 2.221, -4.318], [-11.539, 2.221, -4.318], [0.0, 2.221, -4.318], [-7.693, 2.221, -4.318], [-9.616, -1.11, -4.318], [-5.77, -1.11, -1.963], [-1.923, 5.552, -1.963], [-3.846, 2.221, -1.963], [-11.539, 2.221, -1.963], [0.0, 2.221, -1.963], [-7.693, 2.221, -1.963], [-9.616, -1.11, -1.963], [-3.846, 0.0, -1.178], [0.0, 6.662, -1.178], [-1.923, 3.331, -1.178], [-9.616, 3.331, -1.178], [-11.539, 0.0, -1.178], [-5.77, 3.331, -1.178], [-7.693, 0.0, -1.178], [-3.846, 0.0, 1.178], [0.0, 6.662, 1.178], [-1.923, 3.331, 1.178], [-9.616, 3.331, 1.178], [-11.539, 0.0, 1.178], [-5.77, 3.331, 1.178], [-7.693, 0.0, 1.178], [-1.923, 1.11, 1.963], [-11.539, -2.221, 1.963], [0.0, 4.442, 1.963], [-7.693, 4.442, 1.963], [-9.616, 1.11, 1.963], [-3.846, 4.442, 1.963], [-5.77, 1.11, 1.963], [-1.923, 1.11, 4.318], [-11.539, -2.221, 4.318], [0.0, 4.442, 4.318], [-7.693, 4.442, 4.318], [-9.616, 1.11, 4.318], [-3.846, 4.442, 4.318], [-5.77, 1.11, 4.318], [0.0, 2.221, 5.104], [-9.616, -1.11, 5.104], [-11.539, 2.221, 5.104], [-5.77, -1.11, 5.104], [-7.693, 2.221, 5.104], [-1.923, 5.552, 5.104], [-3.846, 2.221, 5.104], [-7.697, 2.177, 7.415], [-5.853, -1.085, 7.436], [-1.888, 5.543, 7.451], [-3.849, 2.254, 7.45], [-13.473, -1.09, 7.491], [-11.512, 2.18, 7.512], [-9.661, -1.119, 7.505], [-3.863, -0.015, 8.039], [-5.808, 3.344, 8.139], [-9.547, 3.291, 8.257], [-13.43, 3.346, 8.261], [-1.948, 3.34, 8.309], [-7.769, 0.003, 8.329], [-11.579, -0.026, 8.401], [-3.849, -0.094, 10.309], [-5.893, 3.544, 10.437], [-9.103, 2.965, 10.556], [-13.299, -3.136, 10.612], [-1.981, 3.568, 10.689], [-8.019, 0.136, 10.714], [-11.684, -0.086, 10.832], [-9.715, -1.434, 11.368], [-2.09, 0.817, 11.483], [-4.9, 1.639, 11.519], [-3.982, 4.4, 11.545], [-5.846, -0.678, 11.606], [-11.207, 3.321, 11.603], [-0.291, 2.33, 11.771], [-0.296, 4.819, 11.789], [-7.235, 2.026, 11.893], [-10.034, 1.255, 11.961], [-7.58, 4.415, 11.935], [-3.063, 2.479, 12.856], [-2.488, -0.146, 13.636], [-9.427, -1.7, 13.753], [-12.938, -2.101, 13.86], [-4.27, 4.846, 13.908], [-10.995, 3.039, 13.959], [-6.2, -0.342, 13.98], [-11.716, 0.676, 13.952], [-8.695, 1.894, 14.097], [-5.197, 2.403, 14.123], [-0.204, 5.424, 14.126], [-7.11, 3.839, 14.242], [-1.884, 3.749, 14.553], [-1.499, 1.301, 15.337], [-8.283, -0.255, 15.354], [-11.06, -1.158, 15.555], [-4.319, 0.534, 15.606], [-10.69, 3.066, 16.435], [-3.966, 4.765, 16.408], [-12.306, 1.246, 16.676], [-5.584, 2.921, 16.66], [-0.742, 6.086, 16.782], [-7.514, 4.423, 16.709], [-13.144, -1.156, 16.891], [-6.444, 0.548, 16.872], [-1.6, 3.699, 16.993], [-8.378, 2.125, 16.997], [-3.215, 1.88, 17.255], [-9.974, 0.244, 17.186], [-2.869, -0.511, 18.045], [-9.633, -2.202, 18.083], [-12.386, -3.073, 18.368], [-5.658, -1.387, 18.335], [-12.03, 1.173, 19.18], [-5.278, 2.891, 19.136], [-0.2, 2.683, 19.445], [-6.907, 1.046, 19.289], [-2.081, 4.24, 19.506], [-8.869, 2.527, 19.465], [-1.042, 0.355, 19.719], [-7.792, -1.344, 19.608], [-2.968, 1.864, 19.795], [-9.714, 0.169, 19.645], [-4.574, 0.023, 19.97], [-11.316, -1.682, 20.001]]}}, {"contact_face": "(011)", "contact_strains_percent": [1.7, -5.9], "area_angstrom2": 76.9, "formula": "As32Rh42Si84", "electron_barrier_eV": 0.63, "hole_barrier_eV": 0.49, "interface_energy_J_per_m2": 0.01, "depth_of_the_deepest_atom_whose_bonding_differs_from_the_bulks_angstrom": 3.9, "k_mesh": [4, 2, 1], "largest_force_eV_per_angstrom": 0.062, "relaxation_settled": true, "thickest_mixed_layer_angstrom": 0.9, "contact_atoms": 74, "contact_atoms_over_3.6_angstrom_from_the_semiconductors": 40, "structure_from_the_learned_potential": {"lattice_angstrom": [[0.0, 6.662, 0.0], [-11.539, 0.0, 0.0], [-0.979, -0.495, 36.331]], "species": ["Rh", "Rh", "Rh", "Rh", "As", "As", "As", "As", "As", "As", "As", "As", "Rh", "Rh", "Rh", "Rh", "Rh", "Rh", "Rh", "Rh", "Si", "Si", "Si", "Si", "Si", "Si", "Rh", "Si", "Si", "Si", "Si", "Si", "Si", "Si", "Si", "Si", "Si", "Si", "Si", "Si", "Si", "Si", "Si", "Si", "Si", "Si", "Si", "Si", "Si", "Si", "Si", "Si", "Si", "Si", "Si", "Si", "Si", "Si", "Si", "Si", "Si", "Si", "Si", "Si", "Si", "Si", "Si", "Si", "Si", "Si", "Si", "Si", "Si", "Si", "Si", "Si", "Si", "Si", "Si", "Si", "Si", "Si", "Si", "Si", "Si", "Si", "Si", "Si", "Si", "Si", "Si", "Si", "Si", "Si", "Si", "Si", "Si", "Si", "Si", "Rh", "Si", "Si", "Si", "Si", "Si", "Si", "Rh", "Rh", "Rh", "Rh", "Rh", "Rh", "Rh", "Rh", "As", "As", "As", "As", "As", "As", "As", "As", "Rh", "Rh", "Rh", "Rh", "Rh", "Rh", "Rh", "Rh", "As", "As", "As", "As", "As", "As", "As", "As", "Rh", "Rh", "Rh", "Rh", "Rh", "Rh", "Rh", "Rh", "As", "As", "As", "As", "As", "As", "As", "As", "Rh", "Rh", "Rh", "Rh"], "cartesian_positions_angstrom": [[-6.29, 0.408, -14.853], [-3.385, 3.728, -14.838], [-9.115, 3.705, -14.789], [-0.53, 0.366, -14.766], [-4.547, 1.763, -13.864], [-5.132, 5.11, -13.853], [-10.33, 1.788, -13.808], [-10.809, 5.142, -13.776], [-1.734, 3.434, -13.108], [-7.935, 0.101, -13.092], [-7.629, 3.48, -12.622], [-1.9, 0.124, -12.566], [-3.421, 4.837, -11.95], [-6.241, 1.541, -11.913], [-3.412, 1.997, -11.674], [-6.233, 5.378, -11.616], [-0.465, 2.031, -11.613], [-9.227, 5.378, -11.574], [-9.216, 1.551, -11.561], [-0.467, 4.858, -11.557], [-5.218, 3.39, -10.737], [-4.352, 0.024, -10.73], [-10.976, 0.121, -10.594], [-10.248, 3.449, -10.58], [-2.032, 3.466, -10.396], [-7.66, 0.175, -10.366], [-7.706, 3.488, -10.014], [-5.746, 3.312, -8.373], [-3.887, 0.022, -8.362], [-9.611, 3.319, -8.29], [-11.492, 0.029, -8.282], [-1.936, 3.373, -8.104], [-7.677, 0.073, -8.078], [-7.668, 4.464, -7.552], [-1.932, 1.095, -7.511], [-3.895, 4.5, -7.466], [-11.505, 4.487, -7.451], [-5.72, 1.157, -7.436], [-9.632, 1.15, -7.413], [-5.77, 1.11, -5.104], [-7.693, 4.442, -5.104], [-1.923, 1.11, -5.104], [-3.846, 4.442, -5.104], [-9.616, 1.11, -5.104], [0.0, 4.442, -5.104], [-3.846, 2.221, -4.318], [-5.77, 5.552, -4.318], [0.0, 2.221, -4.318], [-1.923, 5.552, -4.318], [-7.693, 2.221, -4.318], [-9.616, 5.552, -4.318], [-3.846, 2.221, -1.963], [-5.77, 5.552, -1.963], [0.0, 2.221, -1.963], [-1.923, 5.552, -1.963], [-7.693, 2.221, -1.963], [-9.616, 5.552, -1.963], [-1.923, 3.331, -1.178], [-3.846, 6.662, -1.178], [-9.616, 3.331, -1.178], [0.0, 6.662, -1.178], [-5.77, 3.331, -1.178], [-7.693, 6.662, -1.178], [-1.923, 3.331, 1.178], [-3.846, 6.662, 1.178], [-9.616, 3.331, 1.178], [0.0, 6.662, 1.178], [-5.77, 3.331, 1.178], [-7.693, 6.662, 1.178], [0.0, 4.442, 1.963], [-1.923, 1.11, 1.963], [-7.693, 4.442, 1.963], [-9.616, 1.11, 1.963], [-3.846, 4.442, 1.963], [-5.77, 1.11, 1.963], [0.0, 4.442, 4.318], [-1.923, 1.11, 4.318], [-7.693, 4.442, 4.318], [-9.616, 1.11, 4.318], [-3.846, 4.442, 4.318], [-5.77, 1.11, 4.318], [-9.616, 5.552, 5.104], [0.0, 2.221, 5.104], [-5.77, 5.552, 5.104], [-7.693, 2.221, 5.104], [-1.923, 5.552, 5.104], [-3.846, 2.221, 5.104], [-7.721, 2.184, 7.413], [-3.807, 2.174, 7.437], [-9.594, 5.504, 7.451], [-1.986, 5.493, 7.465], [-0.021, 2.234, 7.509], [-5.758, 5.529, 7.554], [-5.765, 3.257, 8.078], [-0.026, 6.618, 8.1], [-9.583, 3.3, 8.283], [-7.702, 0.013, 8.286], [-1.974, 3.308, 8.362], [-3.834, 0.019, 8.374], [-5.794, 6.505, 10.008], [-5.747, 3.172, 10.367], [-0.132, 6.538, 10.391], [-8.333, 6.56, 10.575], [-9.06, 3.228, 10.594], [-2.44, 3.325, 10.728], [-3.314, 6.622, 10.742], [-10.096, 5.155, 11.55], [-7.303, 1.795, 11.558], [-7.317, 4.633, 11.576], [-10.096, 1.314, 11.589], [-4.319, 4.629, 11.615], [-1.504, 1.352, 11.669], [-4.33, 1.809, 11.929], [-1.505, 5.174, 11.952], [-11.522, 3.223, 12.554], [-5.715, 6.525, 12.631], [-6.023, 3.248, 13.092], [-11.357, 6.587, 13.106], [-8.91, 4.874, 13.776], [-8.426, 1.565, 13.809], [-3.219, 4.905, 13.856], [-2.628, 1.597, 13.868], [-10.165, 2.992, 14.765], [-7.216, 6.31, 14.782], [-1.474, 6.293, 14.833], [-4.377, 2.945, 14.857], [-10.106, 0.148, 15.21], [-4.294, 0.117, 15.185], [-7.27, 3.471, 15.226], [-1.553, 3.461, 15.194], [-5.489, 4.868, 16.117], [-11.264, 4.819, 16.079], [-6.112, 1.48, 16.09], [-0.337, 1.549, 16.11], [-9.006, 3.13, 17.029], [-3.194, 3.134, 17.061], [-8.37, 6.456, 17.03], [-2.618, 6.468, 17.054], [-4.385, 1.184, 17.968], [-10.144, 1.19, 17.972], [-7.22, 4.51, 17.97], [-1.44, 4.533, 17.984], [-10.108, 5.004, 18.34], [-4.316, 5.005, 18.363], [-7.272, 1.662, 18.353], [-1.495, 1.685, 18.37], [-5.513, 3.056, 19.272], [-11.252, 3.066, 19.303], [-6.083, 6.387, 19.281], [-0.342, 6.397, 19.296], [-8.995, 1.374, 20.236], [-3.227, 1.316, 20.23], [-8.381, 4.65, 20.21], [-2.6, 4.706, 20.258], [-4.432, 6.066, 21.152], [-10.153, 6.048, 21.097], [-7.181, 2.742, 21.134], [-1.452, 2.716, 21.125]]}, "structure_relaxed_in_r2scan": {"lattice_angstrom": [[0.0, 6.662, 0.0], [-11.539, 0.0, 0.0], [-1.003, -0.671, 36.383]], "species": ["Rh", "Rh", "Rh", "Rh", "As", "As", "As", "As", "As", "As", "As", "As", "Rh", "Rh", "Rh", "Rh", "Rh", "Rh", "Rh", "Rh", "Si", "Si", "Si", "Si", "Si", "Si", "Rh", "Si", "Si", "Si", "Si", "Si", "Si", "Si", "Si", "Si", "Si", "Si", "Si", "Si", "Si", "Si", "Si", "Si", "Si", "Si", "Si", "Si", "Si", "Si", "Si", "Si", "Si", "Si", "Si", "Si", "Si", "Si", "Si", "Si", "Si", "Si", "Si", "Si", "Si", "Si", "Si", "Si", "Si", "Si", "Si", "Si", "Si", "Si", "Si", "Si", "Si", "Si", "Si", "Si", "Si", "Si", "Si", "Si", "Si", "Si", "Si", "Si", "Si", "Si", "Si", "Si", "Si", "Si", "Si", "Si", "Si", "Si", "Si", "Rh", "Si", "Si", "Si", "Si", "Si", "Si", "Rh", "Rh", "Rh", "Rh", "Rh", "Rh", "Rh", "Rh", "As", "As", "As", "As", "As", "As", "As", "As", "Rh", "Rh", "Rh", "Rh", "Rh", "Rh", "Rh", "Rh", "As", "As", "As", "As", "As", "As", "As", "As", "Rh", "Rh", "Rh", "Rh", "Rh", "Rh", "Rh", "Rh", "As", "As", "As", "As", "As", "As", "As", "As", "Rh", "Rh", "Rh", "Rh"], "cartesian_positions_angstrom": [[-6.209, 0.487, -14.9], [-3.378, 3.807, -14.871], [-9.08, 3.802, -14.752], [-0.452, 0.505, -14.749], [-4.5, 1.866, -13.895], [-5.081, 5.213, -13.9], [-10.269, 1.87, -13.701], [-10.832, 5.201, -13.811], [-1.639, 3.56, -13.178], [-7.965, 0.304, -13.087], [-7.256, 3.536, -12.936], [-2.246, 0.197, -12.807], [-3.318, 4.86, -11.984], [-6.193, 1.556, -12.071], [-3.454, 2.084, -11.66], [-6.108, 5.428, -11.66], [-0.616, 1.767, -11.949], [-8.94, 5.023, -12.092], [-9.414, 1.216, -11.325], [-0.194, 4.626, -11.516], [-5.294, 3.385, -10.747], [-4.326, 0.063, -10.749], [-11.26, 0.019, -10.576], [-10.014, 3.362, -10.627], [-1.85, 3.351, -10.442], [-7.844, -0.335, -10.325], [-7.713, 3.903, -9.829], [-5.742, 3.355, -8.353], [-3.89, 0.044, -8.375], [-9.632, 3.365, -8.251], [-11.532, 0.044, -8.23], [-1.929, 3.371, -8.13], [-7.722, 0.14, -8.051], [-7.684, 4.539, -7.489], [-1.962, 1.114, -7.489], [-3.881, 4.514, -7.488], [-11.533, 4.497, -7.449], [-5.734, 1.188, -7.461], [-9.674, 1.194, -7.408], [-5.77, 1.11, -5.104], [-7.693, 4.442, -5.104], [-1.923, 1.11, -5.104], [-3.846, 4.442, -5.104], [-9.616, 1.11, -5.104], [0.0, 4.442, -5.104], [-3.846, 2.221, -4.318], [-5.77, 5.552, -4.318], [0.0, 2.221, -4.318], [-1.923, 5.552, -4.318], [-7.693, 2.221, -4.318], [-9.616, 5.552, -4.318], [-3.846, 2.221, -1.963], [-5.77, 5.552, -1.963], [0.0, 2.221, -1.963], [-1.923, 5.552, -1.963], [-7.693, 2.221, -1.963], [-9.616, 5.552, -1.963], [-1.923, 3.331, -1.178], [-3.846, 6.662, -1.178], [-9.616, 3.331, -1.178], [0.0, 6.662, -1.178], [-5.77, 3.331, -1.178], [-7.693, 6.662, -1.178], [-1.923, 3.331, 1.178], [-3.846, 6.662, 1.178], [-9.616, 3.331, 1.178], [0.0, 6.662, 1.178], [-5.77, 3.331, 1.178], [-7.693, 6.662, 1.178], [0.0, 4.442, 1.963], [-1.923, 1.11, 1.963], [-7.693, 4.442, 1.963], [-9.616, 1.11, 1.963], [-3.846, 4.442, 1.963], [-5.77, 1.11, 1.963], [0.0, 4.442, 4.318], [-1.923, 1.11, 4.318], [-7.693, 4.442, 4.318], [-9.616, 1.11, 4.318], [-3.846, 4.442, 4.318], [-5.77, 1.11, 4.318], [-9.616, 5.552, 5.104], [0.0, 2.221, 5.104], [-5.77, 5.552, 5.104], [-7.693, 2.221, 5.104], [-1.923, 5.552, 5.104], [-3.846, 2.221, 5.104], [-7.76, 2.151, 7.405], [-3.818, 2.156, 7.459], [-9.62, 5.509, 7.446], [-1.969, 5.493, 7.485], [-0.048, 2.23, 7.486], [-5.772, 5.468, 7.493], [-5.807, 3.202, 8.048], [-0.017, 6.636, 8.121], [-9.619, 3.301, 8.223], [-7.722, -0.016, 8.25], [-1.976, 3.303, 8.37], [-3.83, -0.01, 8.352], [-5.81, 6.12, 9.834], [-5.941, 3.697, 10.316], [0.053, 6.672, 10.43], [-8.118, 6.658, 10.623], [-9.356, 3.345, 10.567], [-2.421, 3.293, 10.74], [-3.381, 6.629, 10.742], [-9.838, 5.393, 11.514], [-7.511, 2.143, 11.314], [-7.05, 5.0, 12.084], [-10.251, 1.594, 11.928], [-4.206, 4.588, 11.65], [-1.549, 1.277, 11.659], [-4.291, 1.799, 12.052], [-1.418, 5.167, 11.964], [-11.882, 3.171, 12.79], [-5.361, 6.486, 12.918], [-6.059, 3.06, 13.068], [-11.286, 6.474, 13.164], [-8.943, 4.832, 13.806], [-8.375, 1.499, 13.686], [-3.185, 4.81, 13.889], [-2.61, 1.497, 13.887], [-10.102, 2.863, 14.727], [-7.19, 6.232, 14.742], [-1.484, 6.218, 14.852], [-4.317, 2.877, 14.889], [-10.088, 0.026, 15.33], [-4.333, 0.029, 15.259], [-7.236, 3.365, 15.251], [-1.446, 3.37, 15.193], [-5.488, 4.755, 16.137], [-11.23, 4.733, 16.123], [-6.123, 1.41, 16.127], [-0.314, 1.438, 16.134], [-9.01, 3.053, 17.008], [-3.192, 3.05, 17.085], [-8.319, 6.383, 17.036], [-2.571, 6.386, 17.088], [-4.353, 1.099, 17.99], [-10.098, 1.123, 17.996], [-7.237, 4.418, 17.973], [-1.44, 4.441, 18.003], [-10.128, 4.927, 18.377], [-4.322, 4.939, 18.382], [-7.241, 1.583, 18.374], [-1.442, 1.595, 18.371], [-5.47, 2.981, 19.269], [-11.195, 2.975, 19.342], [-6.095, 6.3, 19.29], [-0.345, 6.318, 19.351], [-9.008, 1.289, 20.241], [-3.207, 1.258, 20.231], [-8.384, 4.6, 20.221], [-2.572, 4.632, 20.251], [-4.341, 5.987, 21.176], [-10.124, 5.996, 21.101], [-7.219, 2.67, 21.102], [-1.448, 2.669, 21.043]]}}, {"contact_face": "(110)", "contact_strains_percent": [-1.0, -5.3], "area_angstrom2": 76.9, "formula": "As27Rh35Si89", "electron_barrier_eV": 0.63, "hole_barrier_eV": 0.49, "interface_energy_J_per_m2": 0.26, "rough_electron_barriers_at_the_semiconductors_upper_and_lower_faces_from_the_field_in_its_middle_eV": [0.57, 0.69], "depth_of_the_deepest_atom_whose_bonding_differs_from_the_bulks_angstrom": 3.9, "k_mesh": [4, 2, 1], "largest_force_eV_per_angstrom": 0.094, "relaxation_settled": true, "thickest_mixed_layer_angstrom": 2.7, "contact_atoms": 62, "contact_atoms_over_3.6_angstrom_from_the_semiconductors": 27, "structure_from_the_learned_potential": {"lattice_angstrom": [[0.0, 6.662, 0.0], [-11.539, 0.0, 0.0], [3.478, -0.372, 34.946]], "species": ["Rh", "Rh", "Rh", "Rh", "As", "As", "As", "As", "Rh", "Rh", "Rh", "Rh", "As", "As", "Si", "As", "Rh", "Rh", "Rh", "Rh", "Si", "Si", "Si", "Si", "Rh", "Si", "Si", "Si", "Si", "Si", "Si", "Si", "Si", "Si", "Si", "Si", "Si", "Si", "Si", "Si", "Si", "Si", "Si", "Si", "Si", "Si", "Si", "Si", "Si", "Si", "Si", "Si", "Si", "Si", "Si", "Si", "Si", "Si", "Si", "Si", "Si", "Si", "Si", "Si", "Si", "Si", "Si", "Si", "Si", "Si", "Si", "Si", "Si", "Si", "Si", "Si", "Si", "Si", "Si", "Si", "Si", "Si", "Si", "Si", "Si", "Si", "Si", "Si", "Si", "Si", "Si", "Si", "Si", "Si", "Si", "Si", "Si", "Rh", "Si", "Si", "Si", "Si", "Si", "Si", "Si", "Rh", "Si", "Rh", "Si", "Si", "Rh", "Si", "Rh", "Rh", "Rh", "Si", "As", "As", "As", "Rh", "As", "Rh", "Rh", "As", "As", "As", "As", "Rh", "Rh", "Rh", "Rh", "As", "As", "As", "As", "Rh", "Rh", "Rh", "Rh", "As", "As", "As", "As", "Rh", "Rh", "Rh", "Rh", "As", "As", "As", "As"], "cartesian_positions_angstrom": [[-2.387, 5.235, -14.033], [-8.098, 5.18, -13.991], [-5.254, 1.853, -13.975], [-10.99, 1.89, -13.933], [-8.663, 0.973, -13.374], [-2.969, 0.983, -13.335], [-4.026, 3.764, -13.042], [-9.755, 3.764, -12.949], [-10.355, 6.166, -12.44], [-1.68, 2.986, -12.418], [-4.682, 6.23, -12.302], [-7.444, 2.844, -12.249], [-1.14, 5.286, -11.814], [-6.938, 5.206, -11.702], [-5.739, 1.525, -11.268], [-0.083, 1.489, -11.366], [-2.36, 0.643, -10.983], [-5.179, 3.765, -10.755], [-8.205, 0.412, -10.756], [-10.856, 3.86, -10.728], [-8.93, 2.575, -10.485], [-2.919, 2.958, -10.382], [-3.61, 5.466, -10.273], [-10.17, 6.083, -10.109], [-5.708, 6.504, -9.674], [-5.738, 3.454, -8.428], [-7.798, 0.056, -8.427], [-9.646, 3.406, -8.324], [-1.986, 3.361, -8.241], [-3.77, 0.005, -8.18], [-11.421, 0.03, -8.202], [-5.789, 1.227, -7.584], [-7.693, 4.514, -7.523], [-1.849, 1.152, -7.488], [-0.04, 4.473, -7.475], [-3.868, 4.45, -7.378], [-9.578, 1.212, -7.402], [-5.77, 1.11, -5.104], [-7.693, 4.442, -5.104], [-1.923, 1.11, -5.104], [-3.846, 4.442, -5.104], [-9.616, 1.11, -5.104], [0.0, 4.442, -5.104], [-3.846, 2.221, -4.318], [-5.77, 5.552, -4.318], [0.0, 2.221, -4.318], [-1.923, 5.552, -4.318], [-7.693, 2.221, -4.318], [-9.616, 5.552, -4.318], [-3.846, 2.221, -1.963], [-5.77, 5.552, -1.963], [0.0, 2.221, -1.963], [-1.923, 5.552, -1.963], [-7.693, 2.221, -1.963], [-9.616, 5.552, -1.963], [-1.923, 3.331, -1.178], [-3.846, 6.662, -1.178], [-9.616, 3.331, -1.178], [0.0, 6.662, -1.178], [-5.77, 3.331, -1.178], [-7.693, 6.662, -1.178], [-1.923, 3.331, 1.178], [-3.846, 6.662, 1.178], [-9.616, 3.331, 1.178], [0.0, 6.662, 1.178], [-5.77, 3.331, 1.178], [-7.693, 6.662, 1.178], [0.0, 4.442, 1.963], [-1.923, 1.11, 1.963], [-7.693, 4.442, 1.963], [-9.616, 1.11, 1.963], [-3.846, 4.442, 1.963], [-5.77, 1.11, 1.963], [0.0, 4.442, 4.318], [-1.923, 1.11, 4.318], [-7.693, 4.442, 4.318], [-9.616, 1.11, 4.318], [-3.846, 4.442, 4.318], [-5.77, 1.11, 4.318], [-9.616, 5.552, 5.104], [0.0, 2.221, 5.104], [-5.77, 5.552, 5.104], [-7.693, 2.221, 5.104], [-1.923, 5.552, 5.104], [-3.846, 2.221, 5.104], [-3.875, 2.206, 7.417], [-9.606, 5.558, 7.446], [-1.942, 5.592, 7.456], [-11.515, 2.214, 7.459], [-7.689, 2.195, 7.494], [-5.802, 5.53, 7.52], [-1.925, 3.342, 8.124], [-11.531, 6.648, 8.258], [-9.606, 3.356, 8.264], [-3.886, 0.003, 8.284], [-5.765, 3.28, 8.342], [-7.705, 6.656, 8.333], [-4.04, 2.298, 9.953], [-1.748, 3.426, 10.425], [-11.445, 5.977, 10.519], [-9.993, 3.972, 10.51], [-6.341, 2.442, 10.708], [-4.042, -0.03, 10.653], [-7.49, 0.251, 10.713], [-4.002, 4.274, 11.147], [-11.538, 2.139, 11.258], [-7.693, 4.135, 11.671], [-2.021, 5.464, 11.674], [-9.545, 0.995, 11.756], [-2.064, 1.189, 11.736], [-5.87, 5.648, 11.965], [-0.273, 4.054, 12.621], [-5.099, 3.088, 12.825], [-11.277, 6.431, 12.816], [-9.555, 3.149, 12.813], [-6.191, 1.031, 12.916], [-3.736, 5.546, 13.643], [-2.726, 2.174, 13.816], [-9.23, 6.075, 14.036], [-7.451, 4.512, 14.051], [-8.117, 1.713, 14.109], [-1.672, 4.352, 14.46], [-4.668, 1.022, 14.735], [-10.93, 3.288, 15.122], [-5.458, 3.387, 15.258], [-0.472, 6.268, 15.468], [-6.36, 6.099, 15.657], [-1.186, 1.892, 15.995], [-4.038, 5.238, 16.184], [-6.982, 1.833, 16.309], [-9.817, 5.256, 16.258], [-3.402, 0.971, 16.85], [-9.228, 0.883, 16.957], [-2.314, 3.794, 17.081], [-8.147, 3.753, 17.269], [-1.733, 6.18, 17.722], [-7.523, 6.115, 17.867], [-4.66, 2.868, 17.792], [-10.462, 2.854, 17.702], [-5.211, 5.264, 18.407], [-11.034, 5.28, 18.406], [-0.575, 1.428, 18.757], [-6.307, 1.411, 18.813], [-1.154, 3.814, 19.343], [-6.899, 3.819, 19.413], [-3.99, 0.519, 19.372], [-9.787, 0.566, 19.411], [-3.421, 2.936, 19.937], [-9.196, 2.946, 19.947], [-2.346, 5.728, 20.404], [-8.147, 5.75, 20.377]]}, "structure_relaxed_in_r2scan": {"lattice_angstrom": [[0.0, 6.662, 0.0], [-11.539, 0.0, 0.0], [3.639, -0.68, 34.932]], "species": ["Rh", "Rh", "Rh", "Rh", "As", "As", "As", "As", "Rh", "Rh", "Rh", "Rh", "As", "As", "Si", "As", "Rh", "Rh", "Rh", "Rh", "Si", "Si", "Si", "Si", "Rh", "Si", "Si", "Si", "Si", "Si", "Si", "Si", "Si", "Si", "Si", "Si", "Si", "Si", "Si", "Si", "Si", "Si", "Si", "Si", "Si", "Si", "Si", "Si", "Si", "Si", "Si", "Si", "Si", "Si", "Si", "Si", "Si", "Si", "Si", "Si", "Si", "Si", "Si", "Si", "Si", "Si", "Si", "Si", "Si", "Si", "Si", "Si", "Si", "Si", "Si", "Si", "Si", "Si", "Si", "Si", "Si", "Si", "Si", "Si", "Si", "Si", "Si", "Si", "Si", "Si", "Si", "Si", "Si", "Si", "Si", "Si", "Si", "Rh", "Si", "Si", "Si", "Si", "Si", "Si", "Si", "Rh", "Si", "Rh", "Si", "Si", "Rh", "Si", "Rh", "Rh", "Rh", "Si", "As", "As", "As", "Rh", "As", "Rh", "Rh", "As", "As", "As", "As", "Rh", "Rh", "Rh", "Rh", "As", "As", "As", "As", "Rh", "Rh", "Rh", "Rh", "As", "As", "As", "As", "Rh", "Rh", "Rh", "Rh", "As", "As", "As", "As"], "cartesian_positions_angstrom": [[-2.563, 5.474, -14.12], [-8.259, 5.419, -14.042], [-5.425, 2.086, -14.052], [-11.128, 2.113, -14.099], [-8.806, 1.21, -13.401], [-3.16, 1.216, -13.426], [-4.177, 3.975, -13.109], [-9.868, 3.961, -13.077], [-10.516, 6.483, -12.514], [-1.85, 3.157, -12.575], [-4.87, 6.44, -12.358], [-7.615, 3.036, -12.262], [-1.405, 5.498, -11.862], [-7.064, 5.393, -11.72], [-5.913, 1.707, -11.292], [-0.238, 1.674, -11.368], [-2.536, 0.886, -11.1], [-5.298, 3.897, -10.811], [-8.341, 0.594, -10.812], [-11.095, 4.062, -11.109], [-9.192, 2.781, -10.436], [-2.966, 3.267, -10.44], [-3.696, 5.682, -10.324], [-10.268, 6.137, -10.2], [-5.8, 6.707, -9.709], [-5.713, 3.523, -8.452], [-7.854, 0.053, -8.485], [-9.548, 3.371, -8.192], [-1.968, 3.39, -8.28], [-3.828, 0.044, -8.126], [-11.435, 0.042, -8.221], [-5.767, 1.303, -7.576], [-7.643, 4.548, -7.5], [-1.868, 1.166, -7.509], [0.01, 4.468, -7.487], [-3.845, 4.478, -7.382], [-9.566, 1.182, -7.382], [-5.77, 1.11, -5.104], [-7.693, 4.442, -5.104], [-1.923, 1.11, -5.104], [-3.846, 4.442, -5.104], [-9.616, 1.11, -5.104], [0.0, 4.442, -5.104], [-3.846, 2.221, -4.318], [-5.77, 5.552, -4.318], [0.0, 2.221, -4.318], [-1.923, 5.552, -4.318], [-7.693, 2.221, -4.318], [-9.616, 5.552, -4.318], [-3.846, 2.221, -1.963], [-5.77, 5.552, -1.963], [0.0, 2.221, -1.963], [-1.923, 5.552, -1.963], [-7.693, 2.221, -1.963], [-9.616, 5.552, -1.963], [-1.923, 3.331, -1.178], [-3.846, 6.662, -1.178], [-9.616, 3.331, -1.178], [0.0, 6.662, -1.178], [-5.77, 3.331, -1.178], [-7.693, 6.662, -1.178], [-1.923, 3.331, 1.178], [-3.846, 6.662, 1.178], [-9.616, 3.331, 1.178], [0.0, 6.662, 1.178], [-5.77, 3.331, 1.178], [-7.693, 6.662, 1.178], [0.0, 4.442, 1.963], [-1.923, 1.11, 1.963], [-7.693, 4.442, 1.963], [-9.616, 1.11, 1.963], [-3.846, 4.442, 1.963], [-5.77, 1.11, 1.963], [0.0, 4.442, 4.318], [-1.923, 1.11, 4.318], [-7.693, 4.442, 4.318], [-9.616, 1.11, 4.318], [-3.846, 4.442, 4.318], [-5.77, 1.11, 4.318], [-9.616, 5.552, 5.104], [0.0, 2.221, 5.104], [-5.77, 5.552, 5.104], [-7.693, 2.221, 5.104], [-1.923, 5.552, 5.104], [-3.846, 2.221, 5.104], [-3.858, 2.206, 7.44], [-9.6, 5.557, 7.452], [-1.935, 5.59, 7.44], [-11.493, 2.23, 7.46], [-7.678, 2.207, 7.491], [-5.788, 5.52, 7.508], [-1.9, 3.356, 8.11], [-11.533, 6.657, 8.235], [-9.595, 3.352, 8.288], [-3.881, -0.01, 8.279], [-5.758, 3.276, 8.333], [-7.686, 6.658, 8.314], [-4.179, 2.359, 10.028], [-1.835, 3.439, 10.413], [-11.531, 5.957, 10.474], [-9.978, 4.085, 10.515], [-6.45, 2.529, 10.728], [-4.114, 0.036, 10.664], [-7.521, 0.231, 10.7], [-4.057, 4.39, 11.039], [-11.555, 2.17, 11.162], [-7.824, 4.213, 11.636], [-2.056, 5.48, 11.714], [-9.565, 1.024, 11.659], [-2.054, 1.189, 11.703], [-5.947, 5.645, 12.031], [-0.3, 4.062, 12.606], [-4.978, 3.132, 12.822], [-11.272, 6.515, 12.746], [-9.621, 3.106, 12.823], [-6.21, 1.131, 12.732], [-3.741, 5.386, 13.6], [-2.811, 2.164, 13.735], [-9.281, 6.049, 13.961], [-7.584, 4.418, 14.128], [-8.103, 1.68, 14.034], [-1.726, 4.238, 14.547], [-4.699, 0.88, 14.603], [-11.006, 3.245, 15.076], [-5.448, 3.368, 15.19], [-0.423, 6.251, 15.226], [-6.374, 6.021, 15.573], [-1.127, 1.788, 16.166], [-4.043, 5.188, 16.169], [-6.935, 1.807, 16.228], [-9.815, 5.159, 16.165], [-3.382, 0.941, 16.718], [-9.251, 0.851, 16.844], [-2.321, 3.75, 17.051], [-8.153, 3.683, 17.186], [-1.813, 6.121, 17.779], [-7.538, 6.07, 17.761], [-4.652, 2.792, 17.736], [-10.423, 2.831, 17.741], [-5.218, 5.218, 18.347], [-11.076, 5.257, 18.278], [-0.579, 1.366, 18.654], [-6.303, 1.325, 18.708], [-1.154, 3.761, 19.303], [-6.905, 3.78, 19.334], [-4.024, 0.473, 19.347], [-9.793, 0.457, 19.3], [-3.419, 2.876, 19.868], [-9.191, 2.883, 19.881], [-2.361, 5.661, 20.336], [-8.159, 5.664, 20.322]]}}], "notes_on_the_results": {"notes": ["in 1 of its 4 cells the two crystals have mixed, so the interface isn't abrupt: the barrier there is that of the mixed layer found, and not of the contact's own crystal and face, and the interface energy includes the heat of that reaction, as far as this thin cell and short search let it go", "the search could add or remove atoms at the chemical potentials given, as if from a reservoir, and the interface energy includes what that gained; had the two crystals been their only source, with pure elements left over, the same cells would give 0.61 J/m², or less if those elements reacted in turn"]}, "run_times": ["structure search with the learned potential PET-MAD, 7 runs (151 to 193 atoms): 849 to 1,229 s each on 16 vCPUs (AMD EPYC).", "r²SCAN relaxation in our DFT code, 4 runs (151 to 181 atoms): 353 to 499 s each on 16 vCPUs (AMD EPYC).", "r²SCAN single point in our DFT code (160 atoms): 833 s on 16 vCPUs (Intel Xeon).", "r²SCAN single point in our DFT code, 3 runs (151 to 181 atoms): 105 to 161 s each on 16 vCPUs (AMD EPYC, Intel Xeon)."]}